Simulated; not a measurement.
{"film": "RuAl", "face": "RuAl(110)", "precursor": "Ru(Me-amd)2(CO)2", "co_reactants": ["AlH(CH3)2"], "abbreviations": {"HMe-amd": "N,N'-dimethylacetamidine, C4H10N2", "Me-amd": "N,N'-dimethylacetamidinate, C4H9N2"}, "about": "A calculated cycle of thermal atomic layer deposition (ALD), in growth on one face of the film itself, so it says nothing of nucleation on another material. Its values are calculated, and use a measurement only where they say so. The precursor and the process may never have been tried, and volatility wasn't calculated. * marks an adsorbed species, (g) a gas and (s) a solid. Formulas show which atoms are joined, and no multiple bonds.", "caveat": "In rev-vdW-DF2's tests of this slab with Cl, CO and an adatom, a finer k-mesh than the energies' moved an energy of adsorption by up to 0.007 eV (0.4%), a wider cell (where the site was the same) by 0.01 eV (0.6%), and more held layers by 0.05 eV (2.7%), where the percentages are of those energies' mean size. The clean slab has no moment in rev-vdW-DF2, but r²SCAN+rVV10 has a magnetic state that is 1 meV an atom lower, which isn't used.", "series": ["Thermal ALD on RuAl(110) with AlH(CH3)2, in which the metal's precursor changes", "Thermal ALD on RuAl(110) from Ru(Me-amd)2(CO)2, in which the co-reactant changes", "Thermal ALD from Ru(Me-amd)2(CO)2 and AlH(CH3)2, in which the film or its face changes"], "conditions": "Ru(Me-amd)2(CO)2 at 10 Pa for 2 s, then AlH(CH3)2 at 100 Pa for 10 s, each followed by 5 s in vacuum. Single AlH(CH3)2 units are in equilibrium with larger molecules, which are taken to land as such units with no barrier.", "method": {"slab": "The slab was cut from the crystal at rev-vdW-DF2's lattice (a = 2.993 Å), and is 6.3 Å thick, with its lowest 50% of atoms held and Al and Ru outermost. In rev-vdW-DF2 its surface energy is 42% above that of the lowest face that was tried, (100), at chemical potentials midway between those of the film's equilibria with its two neighbouring solids.", "dft": "Plane-wave PAW DFT in our DFT code. Each adsorbed fragment and each step was calculated alone on a slab about 11 to 14 Å wide. Learned potentials proposed poses and paths, and rev-vdW-DF2 gave the structures and the adsorbates' harmonic vibrations. r²SCAN+rVV10, optB88-vdW and RPBE are single points on those. optB88-vdW is close kin to rev-vdW-DF2, so their agreement shows little. RPBE has no dispersion, and can leave a molecule unbound on those structures, which acts as a false barrier to its landing, so its kinetics means little for bulky precursors.", "network": "The steps were listed by rule: the loss of each ligand, the scissions of small fragments, chosen transfers of H and of ligands, and the ways to volatile products. A step outside that list may be faster. A metal complex or silane that any of our cycles doses is taken only in the pose in which it lands, even where a step makes it on the face. Some have a form that is lower by 0.2 to about 2 eV, so such a step can be far too slow. A larger ligand breaks down only by the one or two routes that a rough search with the learned potential PET-MAD found easiest, and takes H in one order. That choice matters: for one Ru precursor, adding other cycles' carbon fragments cut the growth 7 to 600 times, and the precursor's own deposition thousands of times. The co-reactant by itself runs on all this cycle's steps, which depend on the precursor's ligands, so its own deposit, and whether growth counts as self-limited, can differ greatly between cycles on one face.", "rates": "Harmonic transition-state theory, on the adsorbates' own modes less a saddle's lowest, with those under 50 cm⁻¹ raised to that, and ideal gases with their full entropy. There's no tunnelling, and equivalent paths count once. Diffusion and a molecule's landing in its adsorbed state are assumed to have no barrier. An atom joins or leaves a solid, with no barrier, as a bare adatom. On a flat face a lone one usually lies well above the solid, so the last ligand may leave more easily at a real step or island. A metal atom can also do so with one of the face's O, as at a kink, and in a further run with one halogen. Either can give etching, which may or may not be real. Where DFT's layers of a compound film's own elements, or of Al or Zn, gather into islands, atoms also pass straight between those and the solids, which can speed etching as well as growth, though a step's values are a lone adatom's. Other atoms first have to leave theirs.", "simulation": "Our own mean-field rate equations, with 15 sites a nm² and nothing fitted to measurements, ran from the clean face for up to 100 cycles. Residues can go on building up for thousands, so even a growth that isn't marked as still changing may later fall, or stop. By-products never return, one with a metal, Si or B but no C or H leaves no faster than its vapour pressure in that functional allows (where it isn't also a reactant, and the calculated solids and 100 Pa of O2 can make it up; RPBE's is often many powers of ten above the others', and can give false etching), and the face keeps its structure. In a cycle, residues stay on top and block the face, and a solid that their chemical potentials favour is only noted. The precursor was also run by itself, on the steps that all its cycles on this face share, and once more with its metal's carbides, nitrides, oxides and phosphides free to grow and one atomic layer of the film within reach. Any carbon of its own can also become graphite, with no barrier, in a third such run, and in no other. In those three its own O, and its N except on a nitride, are crowded as its other fragments are. No other solid has a surface of its own, so the model can miss the growth of an oxide that ends a real window. The cycles ended sooner only where they repeated exactly, or were very slow to integrate. Any others are marked as still changing if their deposit varied by over 5% plus 0.005 atoms a nm² in the last 30, unless they swing. A swing's mean can depend on the time steps. The metal and each calculated compound of the film's two elements can grow, with no barrier to nucleation or to mixing, though a bare metal atom reaches a compound only through its pure solid, and one atomic layer of the earlier film can react in each cycle, or in the whole of a reactant's run by itself. Many windows rest on that depth. Bare foreign adatoms that are under 1e-20 a site name no solid, unless the face also holds islands of them, or bare carbon chains.", "crowding": "A fragment's binding weakens as in DFT's layers of it, or of one with the same two or more atoms other than H, and steeply beyond the densest, which a small cell can make too sharp for a large ligand. Any other, and NH3, is raised by the layer's spreading pressure times its van der Waals footprint, and if it's volatile by at most its binding. Any attraction in DFT's layers is left out, unless single atoms gather into islands. A gas with a calculated vapour pressure counts as volatile above 1e-4 Pa, a sharp switch that can itself start or stop the growth. Only this cycle's own layers lend their curves, so another cycle on this face may crowd the same fragment differently. A molecule that may lie on top of the layer takes almost no room, so one that evaporates slowly can pile up past a layer. A metal complex's saddle is raised as its reactants are, and any other by the mean of its two sides. There are no hydrogen bonds between unlike species, so NH3 and H2O are hindered too much. In 5678 of our rev-vdW-DF2 calculations of a fragment or a saddle in a layer of another, made after this rule was chosen, the mean rise was 0.52 eV, and 0.80 eV by this rule, whose mean error was 0.50 eV (77% of the rises' mean size). 40% of those layers were of O, CO, Cl or F, and 75% on pure metals. A full layer can jam, since a step's products need their whole size in it, which can give a false lack of growth. Growth can be very sensitive to those sizes: making one residue 7% smaller cut one cycle's a hundredfold, and giving fragments that differ only in H their own sizes, in place of one, moved some onsets by over 200 K, in several functionals alike. The model also assumes that H crowds only H, that bare metal atoms crowd only each other, that a co-reactant's own O, N, halogen, Si, B, Al or Zn species crowd only each other (but for O beside a halide or oxide precursor), and that all the rest crowd each other. In DFT's layers those groups do crowd each other. The assumption stands in for a real layer's defects and for reactions on top of it, so the groups' amounts can add up to more than a real face holds. One further run has a single group. Where a layer was calculated in two cells, and its lone fragment binds more strongly in the wider one than in the narrower, that gain is left out, as is any smaller repulsion."}, "checks_against_measurements": ["This model missed our pass mark against published processes (70% of each outcome right, and temperatures within 50 K, better than guessing their median and 75% in order). So did an earlier version, whose cases guided its changes. It ran at its own doses, on flat faces, and is fitted to no case, but wasn't built blind to any. Growth counted, self-limited or not, at any temperature that the paper tried, unless one foreign solid stayed favoured. The figures are rev-vdW-DF2's. Its new cases are too few for a pass. Of 6 processes that grew the metal, it grew it in 3, but all of those are just old cases with one more dose. In 6 that grew an oxide or a nitride, it grew no metal, but nothing else either. For 7 precursors, its temperatures of decomposition were a mean 219 K from the published ones (42% of the absolute temperature; +162 K with its sign), or 120 K (23%; +40 K) if their carbon can become graphite, against 85 K for guessing their median. Many of the published ones are only upper bounds, and one is disputed. On the old cases, which are no test of the changes, it grew the metal in 19 of the 24 that did (RPBE in 4, and rev-vdW-DF2 in 2 if every adsorbate crowds every other), and wrongly in 3 of the 11 that didn't. It was off by 78 K (16%; +58 K) in 18 lowest reported temperatures of growth, against 47 K for guessing, and by 267 K (50%; +255 K) in 8 of decomposition, or 126 K (24%; +37 K) with graphite, against 86 K. Temperatures outside 50 to 650 °C count as those ends, and without graphite 9 of the 15 precursors didn't decompose below 650 °C. Most of the processes that grew the metal burn the ligands of Ru, Rh or Ir, and none confirms the model's growth from a chloride, or of a silicide or an aluminide.", "The model also missed our pass mark on published processes for Co, Cu, Ni, Pt, W and four nitrides, with no silicide or aluminide among them. They were listed beforehand, but the model was then changed after runs on closely related cycles, and a few weren't calculated. In rev-vdW-DF2 it grew the metal in 13 of 15 that did (7 if every adsorbate crowds every other, and 4 in RPBE), though two of those were only a Cu precursor's own decomposition. The count stayed at 13 until more of nitrogen's steps were added, which made it 14, but that came after these results had been seen, so the gain is no test. It grew the metal in just 2 of 12 more that had been set aside as poorer tests. It grew a conducting nitride in 2 of 10 that did, and only from 450 °C. Of 28 that gave an oxide, another nitride or nothing, it wrongly grew the conductor in 11 (4 with that crowding), and nothing in 14. With O₂ or O₃ as the only co-reactant, all 12 processes of Co, Cu, Ni and W really gave oxides, but it gave the metal in 7. It was off by a mean 122 K (23% of the absolute temperature; +89 K with its sign) in 11 lowest reported temperatures of growth, most of all on the nitrides, against 79 K for guessing their median. In 11 temperatures of decomposition, many only bounds and none on Cu or Ni, it was off by 264 K (51%; +264 K), or 135 K (26%; +84 K) with graphite, against 66 K. Those figures count as 650 °C the 2 that didn't grow below that, and the 7 that didn't decompose (1 with graphite).", "Against the tabulated enthalpies of 26 whole reactions of 12 precursors (halides, carbonyls and RuO₄), for each molecule of precursor, the mean absolute error was 1.57 eV (47% of the mean size) in rev-vdW-DF2, 1.59 (47%) in r²SCAN+rVV10, 1.94 (57%) in optB88-vdW and 1.76 (52%) in RPBE. Every one was too far uphill in every method, so the methods' spread doesn't show this error. VASP repeated three of them in all but RPBE, and was a further 0.05 to 0.36 eV uphill (2% to 13% of the error). In rev-vdW-DF2, 93 differences between them of over 0.3 eV (5.1 on average) were 15% off, and 95% had the right sign. So rev-vdW-DF2 missed our pass mark (0.5 eV and 15%). For 3 that burn two precursors' ligands, the mean absolute error was 5.53 eV (8.9% of the mean size) in rev-vdW-DF2, 4.46 (7.1%) in r²SCAN+rVV10, 5.67 (9.1%) in optB88-vdW and 4.88 (7.8%) in RPBE. So rev-vdW-DF2 missed our pass mark (the same).", "Against 15 barriers of small molecules on Ru, Rh, Ir and NiAl, derived from measurements (three are those of functionals that match molecular beams, one of them RPBE), the mean absolute error was 0.41 eV (46% of the mean size) in rev-vdW-DF2, 0.50 (55%) in r²SCAN+rVV10, 0.35 (39%) in optB88-vdW and 0.16 (18%) in RPBE. On average rev-vdW-DF2 put the 7 from the gas 0.56 eV (77%) too low, the 5 splittings on the surface 0.29 eV (31%) too low and the 3 recombinations 0.28 eV (22%) too high. In rev-vdW-DF2, 29 differences between them of over 0.2 eV (0.87 on average) were 58% off, and 86% had the right sign. So rev-vdW-DF2 missed our pass mark (0.2 eV and 25%, with differences under 50% off and 85% right in sign). RPBE met it. Trends between faces are barely tested. No measured case had a halogen, a precursor or a large ligand, or was on Mo or a silicide.", "Against 9 binding energies of H, O and small molecules on Ru, Rh and Ir, derived from measurements, the mean absolute error was 0.33 eV (29% of the mean size) in rev-vdW-DF2, 0.49 (43%) in r²SCAN+rVV10, 0.33 (29%) in optB88-vdW and 0.29 (25%) in RPBE. In rev-vdW-DF2, all of them were too strong. RPBE's error is mostly that of NH₃ and two alkanes, which it binds too weakly or not at all. In rev-vdW-DF2, 7 differences between them of over 0.2 eV (0.61 on average) were 25% off, and 100% had the right sign. So rev-vdW-DF2 missed our pass mark (0.2 eV and 25%, with differences under 50% off and 85% right in sign). Trends between faces are barely tested. No measured case had a halogen, a precursor or a large ligand, or was on Mo or a compound."], "this_network": {"fragments": 88, "steps": {"with a saddle": 134, "with no saddle on their lowest proposed path": 3, "with an estimated top": 6, "dropped, since a fragment of theirs falls apart by itself": 1}, "layers": 20}, "how_steps_are_given": "Each functional's list is the reaction energy and the barrier (electronic, in eV), and log10 of the rate constant per second at 200, 300 and 400 °C. All are for the bare face, and count from reactants that lie apart, so crowding changes them. A rate is the constant times each reactant's coverage, and a landing's is for one site at its dose's pressure. The bonds and the prefactor are rev-vdW-DF2's, and the prefactor goes with the electronic barrier at 300 °C. The lists of fastest steps rank only scissions, chosen transfers and desorption, and not additions or most other reverse steps, which may be faster.", "cycle": {"simulation": "rev-vdW-DF2's at 400 °C", "outcome": "the cycles deposit an excess of the co-reactant's metal, with solid C favoured; the co-reactant by itself, from the clean face, goes on depositing its own metal", "route": "A closed route for one unit of film, which doesn't run at any useful rate. It's pieced together from the commonest steps in any of that simulation's cycles, with a preference for taking up a co-reactant and for ordinary by-products.", "net": {"reaction": "Ru(Me-amd)2(CO)2(g) + AlH(CH3)2(g) → RuAl(s) + 3 C2H4(g) + 4 HCN(g) + 2 CO(g) + 9/2 H2(g)", "electronic energy, and free energy at 200, 300 and 400 °C with each gas at 1 bar, in eV": {"rev-vdW-DF2": [9.21, 0.36, -1.2, -2.75], "r²SCAN+rVV10": [10.05, 1.2, -0.36, -1.92], "optB88-vdW": [9.01, 0.15, -1.4, -2.96], "RPBE": [7.19, -1.67, -3.22, -4.78]}, "agreement": "The functionals agree on the sign at 300 °C, where they differ by up to 2.86 eV, or 185% of its mean size.", "by_other_methods": {"about": "Enthalpy at 298 K, partly from measurement. The gases and the solid's free atoms are in each method, in Gaussians, with rev-vdW-DF2's vibrations. The atoms condense by their elements' measured enthalpies of sublimation (CRC Handbook, 2000), and a compound forms from its elements in rev-vdW-DF2. It has no spin–orbit coupling, whose lowering of a heavy atom would put deposition further downhill. No rate or simulation uses it. Against the tabulated enthalpies of 12 reductions of gaseous halides and oxides by H₂, the mean absolute error was 0.46 eV (20% of the mean size) in ωB97M-V, 0.55 (23%) in ωB97M(2) and 0.35 (15%) in CCSD(T). So ωB97M-V missed our pass mark (0.5 eV and 15%). On the 26 reactions by which the slabs' methods were checked, the mean absolute error was 0.72 eV (21% of the mean size) in ωB97M-V, 0.85 (25%) in ωB97M(2) and 0.32 (9.4%) in CCSD(T). On the 3 that burn ligands, the mean absolute error was 1.68 eV (2.7% of the mean size) in ωB97M-V, 1.68 (2.7%) in ωB97M(2) and 0.32 (2.1%) in CCSD(T) (on the 1 that gave a value). No scored case had Rh or Ir.", "enthalpy_at_25_°C_eV": {"CCSD(T)": 6.16, "ωB97M-V": 6.47, "ωB97M(2)": 6.93}}}, "doses": [{"dose": "Ru(Me-amd)2(CO)2", "sum": "6/5 RuAl6(s) + Ru(Me-amd)2(CO)2(g) → 11/5 RuAl(s) + 5 AlH* + 4 HCN(g) + 2 CO(g) + 9/2 H2(g) + 2 C2*", "steps": [{"step": "Ru(Me-amd)2(CO)2(g) → Ru(Me-amd)2(CO)2*", "rev-vdW-DF2": [-4.29, 0.0, 3.6, 3.6, 3.6], "r²SCAN+rVV10": [-4.88, 0.0, 3.6, 3.6, 3.6], "optB88-vdW": [-4.15, 0.0, 3.6, 3.6, 3.6], "RPBE": [-0.65, 0.0, -2.2, -3.3, -4.1]}, {"step": "Ru(Me-amd)2(CO)2* → Ru(Me-amd)2(CO)* + CO*", "rev-vdW-DF2": [-0.7, 0.16, 11.6, 11.9, 12.1], "r²SCAN+rVV10": [-0.7, 0.19, 11.3, 11.6, 11.9], "optB88-vdW": [-0.69, 0.1, 12.2, 12.4, 12.5], "RPBE": [-0.82, 0.07, 12.5, 12.7, 12.8], "bonds_at_the_saddle": "Ru–C 2.43 Å", "log10_prefactor": 13.3}, {"step": "Ru(Me-amd)2(CO)* → Ru(Me-amd)2* + CO*", "rev-vdW-DF2": [-0.77, 0.16, 11.8, 12.1, 12.3], "r²SCAN+rVV10": [-0.74, 0.17, 11.6, 11.9, 12.2], "optB88-vdW": [-0.73, 0.09, 12.5, 12.7, 12.8], "RPBE": [-1.15, 0.0, 13.0, 13.1, 13.1], "bonds_at_the_saddle": "Ru–C 2.43 Å", "log10_prefactor": 13.5}, {"step": "Ru(Me-amd)2* → Ru(CH3NC(CH3)NCH2)(Me-amd)* + H*", "rev-vdW-DF2": [-0.29, 0.61, 7.6, 8.5, 9.1], "r²SCAN+rVV10": [-0.41, 0.55, 8.3, 9.1, 9.6], "optB88-vdW": [-0.2, 0.7, 6.6, 7.7, 8.5], "RPBE": [-0.19, 0.69, 6.8, 7.8, 8.6], "bonds_at_the_saddle": "C–H 1.34 Å", "log10_prefactor": 13.9}, {"step": "Ru(CH3NC(CH3)NCH2)(Me-amd)* → Ru(Me-amd)* + CH3NC(CH3)NCH2*", "rev-vdW-DF2": [0.42, 1.72, -4.3, -1.1, 1.2], "r²SCAN+rVV10": [0.35, 1.77, -4.8, -1.5, 0.8], "optB88-vdW": [0.35, 1.66, -3.5, -0.5, 1.7], "RPBE": [-0.4, 1.61, -3.0, -0.1, 2.0], "bonds_at_the_saddle": "Ru–N 3.08 Å", "log10_prefactor": 14.1}, {"step": "Ru(Me-amd)* → Ru(CH3NC(CH3)NCH2)* + H*", "rev-vdW-DF2": [-0.43, 0.49, 6.7, 7.3, 7.8], "r²SCAN+rVV10": [-0.6, 0.44, 7.3, 7.8, 8.2], "optB88-vdW": [-0.26, 0.62, 5.3, 6.2, 6.8], "RPBE": [0.19, 1.33, -2.2, 0.0, 1.5], "bonds_at_the_saddle": "C–H 1.46 Å", "log10_prefactor": 11.6}, {"step": "Ru(CH3NC(CH3)NCH2)* → Ru* + CH3NC(CH3)NCH2*", "rev-vdW-DF2": [0.12, 0.8, 3.0, 4.6, 5.7], "r²SCAN+rVV10": [0.13, 0.83, 2.6, 4.2, 5.4], "optB88-vdW": [0.1, 0.75, 3.5, 5.0, 6.0], "RPBE": [0.26, 1.08, 0.0, 2.1, 3.6], "bonds_at_the_saddle": "Ru–N 2.65 Å", "log10_prefactor": 11.6}, {"step": "CH3NC(CH3)NCH2* → CH3NC(CH3)NCH* + H*", "times": "2", "rev-vdW-DF2": [-0.53, 0.07, 13.0, 13.0, 13.1], "r²SCAN+rVV10": [-0.64, 0.06, 13.0, 13.1, 13.1], "optB88-vdW": [-0.51, 0.1, 12.7, 12.8, 12.9], "RPBE": [-0.54, 0.08, 12.9, 13.0, 13.0], "bonds_at_the_saddle": "C–H 1.47 Å", "log10_prefactor": 13.7}, {"step": "CH3NC(CH3)NCH* → CH2NC(CH3)NCH* + H*", "times": "2", "rev-vdW-DF2": [-0.03, 0.68, 6.5, 7.5, 8.3], "r²SCAN+rVV10": [-0.13, 0.66, 6.8, 7.7, 8.4], "optB88-vdW": [0.08, 0.8, 5.3, 6.5, 7.4], "RPBE": [0.26, 0.95, 3.7, 5.2, 6.2], "bonds_at_the_saddle": "C–H 1.50 Å", "log10_prefactor": 13.5}, {"step": "CH2NC(CH3)NCH* → CHNC(CH3)NCH* + H*", "times": "2", "rev-vdW-DF2": [-0.32, 0.22, 12.2, 12.4, 12.6], "r²SCAN+rVV10": [-0.45, 0.19, 12.5, 12.6, 12.7], "optB88-vdW": [-0.21, 0.33, 11.0, 11.4, 11.7], "RPBE": [-0.29, 0.24, 12.0, 12.2, 12.4], "bonds_at_the_saddle": "C–H 1.50 Å", "log10_prefactor": 14.3}, {"step": "CHNC(CH3)NCH* → CHNC(CH3)NC* + H*", "times": "2", "rev-vdW-DF2": [-0.58, 0.33, 10.7, 11.1, 11.5], "r²SCAN+rVV10": [-0.69, 0.34, 10.5, 11.0, 11.4], "optB88-vdW": [-0.58, 0.33, 10.7, 11.2, 11.5], "RPBE": [-0.77, 0.16, 12.5, 12.6, 12.7], "bonds_at_the_saddle": "C–H 1.32 Å", "log10_prefactor": 14.0}, {"step": "CHNC(CH3)NC* → CH3C(N)NC* + CH*", "times": "2", "rev-vdW-DF2": [-0.26, 1.14, 1.7, 3.8, 5.2], "r²SCAN+rVV10": [-0.35, 1.17, 1.5, 3.5, 5.0], "optB88-vdW": [-0.24, 1.13, 1.8, 3.8, 5.3], "RPBE": [-0.18, 1.2, 1.1, 3.3, 4.8], "bonds_at_the_saddle": "N–C 2.00 Å", "log10_prefactor": 13.8}, {"step": "CH3C(N)NC* → CH2C(N)NC* + H*", "times": "2", "rev-vdW-DF2": [0.18, 0.99, 2.7, 4.4, 5.5], "r²SCAN+rVV10": [0.03, 0.88, 3.9, 5.3, 6.4], "optB88-vdW": [0.24, 1.06, 2.0, 3.7, 5.0], "RPBE": [0.42, 1.19, 0.6, 2.6, 4.0], "bonds_at_the_saddle": "C–H 1.55 Å", "log10_prefactor": 13.0}, {"step": "CH2C(N)NC* → CH2CN* + CN*", "times": "2", "rev-vdW-DF2": [-0.05, 0.96, 4.8, 6.5, 7.7], "r²SCAN+rVV10": [-0.19, 1.03, 4.1, 5.9, 7.2], "optB88-vdW": [-0.01, 0.88, 5.6, 7.2, 8.3], "RPBE": [-0.01, 0.87, 5.7, 7.3, 8.4], "bonds_at_the_saddle": "N–C 2.28 Å", "log10_prefactor": 14.9}, {"step": "CH2CN* → CHCN* + H*", "times": "2", "rev-vdW-DF2": [0.22, 0.86, 5.5, 6.9, 7.8], "r²SCAN+rVV10": [0.13, 0.88, 5.3, 6.6, 7.6], "optB88-vdW": [0.31, 0.96, 4.5, 6.0, 7.1], "RPBE": [0.26, 0.87, 5.4, 6.8, 7.7], "bonds_at_the_saddle": "C–H 1.55 Å", "log10_prefactor": 14.4}, {"step": "CHCN* → CN* + CH*", "times": "2", "rev-vdW-DF2": [-0.84, 0.49, 8.3, 9.2, 9.8], "r²SCAN+rVV10": [-1.0, 0.45, 8.7, 9.5, 10.1], "optB88-vdW": [-0.85, 0.5, 8.2, 9.1, 9.7], "RPBE": [-0.83, 0.51, 8.1, 9.0, 9.7], "bonds_at_the_saddle": "C–C 1.84 Å", "log10_prefactor": 13.5}, {"step": "1/5 RuAl6(s) → 1/5 RuAl(s) + Al*", "times": "6", "reaction_energy_eV": {"rev-vdW-DF2": -0.69, "r²SCAN+rVV10": -0.67, "optB88-vdW": -0.72, "RPBE": -0.44}}, {"step": "CO* → CO(g)", "times": "2", "rev-vdW-DF2": [2.26, 2.26, -7.7, -3.7, -0.9], "r²SCAN+rVV10": [2.42, 2.42, -9.4, -5.1, -2.1], "optB88-vdW": [2.2, 2.2, -7.1, -3.2, -0.5], "RPBE": [1.9, 1.9, -3.9, -0.5, 1.8], "log10_prefactor": 16.2}, {"step": "CH* → C* + H*", "times": "4", "rev-vdW-DF2": [-0.02, 0.95, 4.3, 5.9, 7.0], "r²SCAN+rVV10": [-0.11, 0.96, 4.2, 5.8, 6.9], "optB88-vdW": [0.02, 1.0, 3.8, 5.5, 6.6], "RPBE": [0.03, 1.01, 3.7, 5.4, 6.6], "bonds_at_the_saddle": "C–H 1.61 Å", "log10_prefactor": 14.3}, {"step": "CN* + H* → HCN*", "times": "4", "rev-vdW-DF2": [-0.16, 0.83, 4.6, 6.2, 7.3], "r²SCAN+rVV10": [-0.06, 0.96, 3.2, 5.0, 6.3], "optB88-vdW": [-0.17, 0.84, 4.5, 6.1, 7.2], "RPBE": [-0.11, 0.78, 5.1, 6.6, 7.6], "bonds_at_the_saddle": "C–H 1.40 Å", "log10_prefactor": 13.5}, {"step": "HCN* → HCN(g)", "times": "4", "rev-vdW-DF2": [2.29, 2.29, -6.7, -2.6, 0.3], "r²SCAN+rVV10": [2.58, 2.58, -9.9, -5.2, -1.9], "optB88-vdW": [2.16, 2.16, -5.3, -1.4, 1.3], "RPBE": [1.48, 1.48, 1.9, 4.6, 6.4], "log10_prefactor": 17.5}, {"step": "Al* + H* → AlH*", "times": "5", "rev-vdW-DF2": [0.24, 0.26, 10.7, 11.3, 11.7], "r²SCAN+rVV10": [0.27, 0.3, 10.4, 11.0, 11.5], "optB88-vdW": [0.23, 0.26, 10.9, 11.4, 11.8], "RPBE": [0.21, 0.24, 11.0, 11.5, 11.9], "bonds_at_the_saddle": "Al–H 2.25 Å", "log10_prefactor": 13.6}, {"step": "2 C* → C2*", "times": "2", "rev-vdW-DF2": [0.73, 1.85, -7.6, -4.2, -1.8], "r²SCAN+rVV10": [0.88, 2.01, -9.4, -5.6, -3.0], "optB88-vdW": [0.63, 1.83, -7.5, -4.1, -1.7], "RPBE": [0.8, 2.12, -10.5, -6.5, -3.8], "bonds_at_the_saddle": "C–C 1.94 Å", "log10_prefactor": 12.0}, {"step": "2 H* → H2*", "times": "9/2", "rev-vdW-DF2": [0.52, 0.54, 7.8, 8.9, 9.7], "r²SCAN+rVV10": [0.66, 0.67, 6.3, 7.7, 8.7], "optB88-vdW": [0.5, 0.53, 8.0, 9.1, 9.9], "RPBE": [0.49, 0.51, 8.1, 9.2, 10.0], "bonds_at_the_saddle": "H–H 1.18 Å", "log10_prefactor": 13.7}, {"step": "H2* → H2(g)", "times": "9/2", "rev-vdW-DF2": [0.78, 0.78, 6.4, 7.8, 8.7], "r²SCAN+rVV10": [0.94, 0.94, 4.7, 6.4, 7.5], "optB88-vdW": [0.69, 0.69, 7.4, 8.6, 9.4], "RPBE": [0.56, 0.56, 8.7, 9.7, 10.4], "log10_prefactor": 14.7}, {"step": "Ru* → Ru(s)", "reaction_energy_eV": {"rev-vdW-DF2": -1.53, "r²SCAN+rVV10": -1.58, "optB88-vdW": -1.46, "RPBE": -1.42}}, {"step": "Ru(s) + Al* → RuAl(s)", "reaction_energy_eV": {"rev-vdW-DF2": -0.38, "r²SCAN+rVV10": -0.54, "optB88-vdW": -0.37, "RPBE": -0.63}}]}, {"dose": "AlH(CH3)2", "sum": "6/5 RuAl(s) + AlH(CH3)2(g) + 5 AlH* + 2 C2* → 6/5 RuAl6(s) + 3 C2H4(g)", "steps": [{"step": "AlH(CH3)2(g) → AlH(CH3)2*", "rev-vdW-DF2": [-2.81, 0.0, 3.7, 4.8, 4.9], "r²SCAN+rVV10": [-3.19, 0.0, 2.7, 4.1, 4.8], "optB88-vdW": [-2.68, 0.0, 3.6, 4.7, 4.9], "RPBE": [-1.97, 0.0, 4.6, 5.0, 4.9]}, {"step": "AlH(CH3)2* → Al(CH3)2* + H*", "rev-vdW-DF2": [-0.1, 0.3, 11.8, 12.3, 12.6], "r²SCAN+rVV10": [-0.13, 0.41, 10.6, 11.3, 11.8], "optB88-vdW": [-0.07, 0.24, 12.3, 12.7, 13.0], "RPBE": [-0.05, 0.23, 12.5, 12.9, 13.1], "bonds_at_the_saddle": "Al–H 2.46 Å", "log10_prefactor": 14.9}, {"step": "Al(CH3)2* → Al(CH3)* + CH3*", "note": "Its lowest proposed path had no saddle. Any further barrier is the height of a pose on that path over the lowest one.", "rev-vdW-DF2": [-0.22, 0.0, 12.2, 12.2, 12.2], "r²SCAN+rVV10": [-0.26, 0.0, 12.2, 12.2, 12.2], "optB88-vdW": [-0.15, 0.0, 12.2, 12.2, 12.2], "RPBE": [-0.13, 0.0, 12.2, 12.2, 12.2], "log10_prefactor": 12.2}, {"step": "Al(CH3)* → Al* + CH3*", "rev-vdW-DF2": [0.32, 0.88, 2.7, 4.2, 5.3], "r²SCAN+rVV10": [0.33, 0.97, 1.7, 3.4, 4.7], "optB88-vdW": [0.43, 0.94, 2.0, 3.7, 4.9], "RPBE": [0.76, 1.21, -0.9, 1.3, 2.9], "bonds_at_the_saddle": "Al–C 2.45 Å", "log10_prefactor": 12.0}, {"step": "AlH* → Al* + H*", "times": "5", "rev-vdW-DF2": [-0.24, 0.02, 13.0, 13.1, 13.1], "r²SCAN+rVV10": [-0.27, 0.02, 13.0, 13.1, 13.1], "optB88-vdW": [-0.23, 0.03, 13.0, 13.1, 13.1], "RPBE": [-0.21, 0.02, 13.0, 13.1, 13.1], "bonds_at_the_saddle": "Al–H 2.25 Å", "log10_prefactor": 13.2}, {"step": "CH3* → CH2* + H*", "times": "2", "rev-vdW-DF2": [-0.27, 0.3, 10.8, 11.2, 11.5], "r²SCAN+rVV10": [-0.37, 0.31, 10.6, 11.1, 11.4], "optB88-vdW": [-0.24, 0.33, 10.4, 10.9, 11.2], "RPBE": [-0.24, 0.32, 10.6, 11.1, 11.4], "bonds_at_the_saddle": "C–H 1.59 Å", "log10_prefactor": 13.8}, {"step": "CH2* → CH* + H*", "rev-vdW-DF2": [-0.67, 0.2, 11.9, 12.1, 12.3], "r²SCAN+rVV10": [-0.82, 0.18, 12.1, 12.3, 12.4], "optB88-vdW": [-0.6, 0.26, 11.2, 11.5, 11.8], "RPBE": [-0.61, 0.24, 11.5, 11.7, 12.0], "bonds_at_the_saddle": "C–H 1.40 Å", "log10_prefactor": 13.9}, {"step": "C2* + H* → CHC*", "times": "2", "rev-vdW-DF2": [-0.3, 0.9, 4.0, 5.7, 6.9], "r²SCAN+rVV10": [-0.21, 0.99, 3.1, 4.9, 6.2], "optB88-vdW": [-0.31, 0.93, 3.7, 5.5, 6.7], "RPBE": [-0.38, 0.82, 4.9, 6.4, 7.5], "bonds_at_the_saddle": "C–H 1.50 Å", "log10_prefactor": 13.6}, {"step": "CHC* + H* → CH2C*", "times": "2", "rev-vdW-DF2": [0.1, 0.86, 5.0, 6.6, 7.7], "r²SCAN+rVV10": [0.23, 0.99, 3.6, 5.5, 6.8], "optB88-vdW": [0.06, 0.86, 5.0, 6.6, 7.8], "RPBE": [-0.09, 0.69, 6.8, 8.1, 9.0], "bonds_at_the_saddle": "C–H 1.54 Å", "log10_prefactor": 14.2}, {"step": "CH2C* + H* → CH2CH*", "times": "2", "rev-vdW-DF2": [0.37, 0.75, 5.0, 6.4, 7.4], "r²SCAN+rVV10": [0.51, 0.86, 3.8, 5.5, 6.6], "optB88-vdW": [0.31, 0.75, 5.0, 6.4, 7.4], "RPBE": [0.34, 0.74, 5.1, 6.5, 7.5], "bonds_at_the_saddle": "C–H 1.38 Å", "log10_prefactor": 13.0}, {"step": "CH2* + CH* → CH2CH*", "rev-vdW-DF2": [0.18, 1.25, -0.5, 1.8, 3.5], "r²SCAN+rVV10": [0.37, 1.33, -1.4, 1.1, 2.8], "optB88-vdW": [0.13, 1.2, 0.0, 2.2, 3.8], "RPBE": [0.11, 1.3, -1.0, 1.4, 3.1], "bonds_at_the_saddle": "C–C 2.07 Å", "log10_prefactor": 12.8}, {"step": "CH2CH* + H* → C2H4*", "times": "3", "rev-vdW-DF2": [0.19, 0.45, 8.2, 9.1, 9.7], "r²SCAN+rVV10": [0.29, 0.55, 7.1, 8.2, 8.9], "optB88-vdW": [0.14, 0.45, 8.2, 9.1, 9.7], "RPBE": [0.13, 0.44, 8.3, 9.2, 9.8], "bonds_at_the_saddle": "C–H 1.58 Å", "log10_prefactor": 13.0}, {"step": "C2H4* → C2H4(g)", "times": "3", "rev-vdW-DF2": [1.37, 1.37, 2.3, 4.8, 6.5], "r²SCAN+rVV10": [1.56, 1.56, 0.3, 3.1, 5.1], "optB88-vdW": [1.26, 1.26, 3.5, 5.8, 7.3], "RPBE": [0.63, 0.63, 10.2, 11.3, 12.0], "log10_prefactor": 16.8}, {"step": "1/5 RuAl(s) + Al* → 1/5 RuAl6(s)", "times": "6", "reaction_energy_eV": {"rev-vdW-DF2": 0.69, "r²SCAN+rVV10": 0.67, "optB88-vdW": 0.72, "RPBE": 0.44}}]}]}, "competing_reactions": {"fastest_steps_of_each_reactant_and_ligand": {"Ru(Me-amd)2(CO)2*": [{"step": "Ru(Me-amd)2(CO)2* → Ru(Me-amd)2(CO)* + CO*", "values": "as above"}, {"step": "Ru(Me-amd)2(CO)2* → Ru(CH3NC(CH3)NCH2)(Me-amd)(CO)2* + H*", "rev-vdW-DF2": [-0.76, 0.3, 10.9, 11.3, 11.5], "r²SCAN+rVV10": [-0.97, 0.3, 11.0, 11.3, 11.6], "optB88-vdW": [-0.6, 0.39, 9.9, 10.5, 10.8], "RPBE": [-0.89, 0.38, 10.1, 10.6, 11.0], "bonds_at_the_saddle": "C–H 1.46 Å", "log10_prefactor": 13.9}, {"step": "Ru(Me-amd)2(CO)2* → Ru(Me-amd)(CO)2* + Me-amd*", "rev-vdW-DF2": [-0.66, 0.56, 7.3, 8.4, 9.2], "r²SCAN+rVV10": [-0.56, 0.7, 5.8, 7.2, 8.1], "optB88-vdW": [-0.67, 0.47, 8.1, 9.1, 9.8], "RPBE": [-1.34, 0.17, 11.4, 11.8, 12.1], "bonds_at_the_saddle": "Ru–N 2.73 Å", "log10_prefactor": 13.3}, {"step": "Ru(Me-amd)2(CO)2* → Ru(Me-amd)2(CO)2(g)", "rev-vdW-DF2": [4.29, 4.29, -20.0, -12.0, -6.5], "r²SCAN+rVV10": [4.88, 4.88, -26.3, -17.2, -10.9], "optB88-vdW": [4.15, 4.15, -18.5, -10.8, -5.4], "RPBE": [0.65, 0.65, 13.0, 13.1, 13.1], "log10_prefactor": 25.7}], "AlH(CH3)2*": [{"step": "AlH(CH3)2* → Al(CH3)2* + H*", "values": "as above"}, {"step": "AlH(CH3)2* → AlH(CH3)* + CH3*", "rev-vdW-DF2": [-0.41, 0.06, 12.1, 12.2, 12.3], "r²SCAN+rVV10": [-0.47, 0.07, 12.0, 12.1, 12.2], "optB88-vdW": [-0.32, 0.07, 12.0, 12.1, 12.2], "RPBE": [-0.29, 0.07, 12.0, 12.1, 12.2], "bonds_at_the_saddle": "Al–C 2.26 Å", "log10_prefactor": 12.8}, {"step": "AlH(CH3)2* → AlH(CH3)2(g)", "rev-vdW-DF2": [2.81, 2.81, -11.5, -6.5, -3.0], "r²SCAN+rVV10": [3.19, 3.19, -15.6, -9.9, -5.8], "optB88-vdW": [2.68, 2.68, -10.1, -5.4, -2.0], "RPBE": [1.97, 1.97, -2.6, 0.9, 3.3], "log10_prefactor": 18.2}], "Me-amd*": [{"step": "Me-amd* → CH3NC(CH3)NCH2* + H*", "rev-vdW-DF2": [-0.46, 0.5, 8.5, 9.2, 9.7], "r²SCAN+rVV10": [-0.71, 0.38, 9.7, 10.2, 10.5], "optB88-vdW": [-0.32, 0.58, 7.6, 8.4, 9.0], "RPBE": [-0.13, 0.78, 5.4, 6.7, 7.5], "bonds_at_the_saddle": "C–H 1.50 Å", "log10_prefactor": 13.6}], "CO*": [{"step": "CO* → C* + O*", "rev-vdW-DF2": [-0.01, 1.72, -5.9, -2.8, -0.6], "r²SCAN+rVV10": [-0.24, 1.76, -6.2, -3.1, -0.8], "optB88-vdW": [0.01, 1.74, -6.1, -3.0, -0.8], "RPBE": [0.45, 2.13, -10.2, -6.3, -3.6], "bonds_at_the_saddle": "C–O 1.71 Å", "log10_prefactor": 12.4}, {"step": "CO* → CO(g)", "values": "as above"}], "CH3*": [{"step": "CH3* → CH2* + H*", "values": "as above"}, {"step": "CH3* → CH3(g)", "rev-vdW-DF2": [2.2, 2.2, -6.2, -2.2, 0.5], "r²SCAN+rVV10": [2.17, 2.17, -5.8, -1.9, 0.8], "optB88-vdW": [2.08, 2.08, -4.8, -1.1, 1.5], "RPBE": [1.58, 1.58, 0.4, 3.2, 5.2], "log10_prefactor": 17.1}]}, "the_precursor_alone": {"about": "One dose and purge of the precursor on the clean face at 400 °C, in rev-vdW-DF2's simulation.", "gases_given_off_less_taken_up_per_nm2": {"H2(g)": 18, "HCN(g)": 10, "CO(g)": 5.1, "Ru(Me-amd)2(CO)2(g)": -2.5, "C2H2(g)": 0.021}, "left_on_each_nm2": {"C2*": 4.2, "C*": 1.6, "Al*": 0.15, "Al(Me-amd)*": 0.067}, "one_of_its_routes": "Ru(Me-amd)2(CO)2(g) → Ru(s) + 4 HCN(g) + 2 CO(g) + 7 H2(g) + 2 C2*", "steps": [{"step": "Ru(Me-amd)2(CO)2(g) → Ru(Me-amd)2(CO)2*", "values": "as above"}, {"step": "Ru(Me-amd)2(CO)2* → Ru(Me-amd)2(CO)* + CO*", "values": "as above"}, {"step": "Ru(Me-amd)2(CO)* → Ru(Me-amd)2* + CO*", "values": "as above"}, {"step": "Ru(Me-amd)2* → Ru(CH3NC(CH3)NCH2)(Me-amd)* + H*", "values": "as above"}, {"step": "Ru(CH3NC(CH3)NCH2)(Me-amd)* → Ru(Me-amd)* + CH3NC(CH3)NCH2*", "values": "as above"}, {"step": "Ru(Me-amd)* → Ru(CH3NC(CH3)NCH2)* + H*", "values": "as above"}, {"step": "Ru(CH3NC(CH3)NCH2)* → Ru* + CH3NC(CH3)NCH2*", "values": "as above"}, {"step": "CH3NC(CH3)NCH2* → CH3NC(CH3)NCH* + H*", "times": "2", "values": "as above"}, {"step": "CH3NC(CH3)NCH* → CH2NC(CH3)NCH* + H*", "times": "2", "values": "as above"}, {"step": "CH2NC(CH3)NCH* → CHNC(CH3)NCH* + H*", "times": "2", "values": "as above"}, {"step": "CHNC(CH3)NCH* → CHNC(CH3)NC* + H*", "times": "2", "values": "as above"}, {"step": "CHNC(CH3)NC* → CH3C(N)NC* + CH*", "times": "2", "values": "as above"}, {"step": "CH3C(N)NC* → CH2C(N)NC* + H*", "times": "2", "values": "as above"}, {"step": "CH2C(N)NC* → CH2CN* + CN*", "times": "2", "values": "as above"}, {"step": "CH2CN* → CHCN* + H*", "times": "2", "values": "as above"}, {"step": "CHCN* → CN* + CH*", "times": "2", "values": "as above"}, {"step": "CO* → CO(g)", "times": "2", "values": "as above"}, {"step": "CH* → C* + H*", "times": "4", "values": "as above"}, {"step": "CN* + H* → HCN*", "times": "4", "values": "as above"}, {"step": "HCN* → HCN(g)", "times": "4", "values": "as above"}, {"step": "2 C* → C2*", "times": "2", "values": "as above"}, {"step": "2 H* → H2*, with no saddle by assumption", "times": "7", "note": "Many starts of H2* fell apart as they relaxed on the learned potential PET-MAD, so the simulation lets it split and rejoin with no saddle, beside any path that has one. DFT didn't test that.", "reaction_energy_eV": {"rev-vdW-DF2": 0.52, "r²SCAN+rVV10": 0.66, "optB88-vdW": 0.5, "RPBE": 0.49}}, {"step": "H2* → H2(g)", "times": "7", "values": "as above"}, {"step": "Ru* → Ru(s)", "values": "as above"}]}, "by_thermodynamics": {"about": "Each reactant's most favourable overall reaction by itself or with the film, whatever its rate, among the calculated solids and this network's gases, by rev-vdW-DF2's free energy at 300 °C.", "Ru(Me-amd)2(CO)2": {"reaction": "16/3 RuAl(s) + Ru(Me-amd)2(CO)2(g) → 2/3 Al2O3(s) + 4 AlN(s) + 19/3 Ru(s) + 11/2 C(s) + 9/2 CH4(g)", "electronic energy, and free energy at 200, 300 and 400 °C with each gas at 1 bar, in eV": {"rev-vdW-DF2": [-15.93, -17.2, -17.38, -17.55], "r²SCAN+rVV10": [-16.79, -18.06, -18.25, -18.41], "optB88-vdW": [-17.0, -18.27, -18.45, -18.62], "RPBE": [-12.39, -13.67, -13.85, -14.01]}, "agreement": "The functionals agree on the sign at 300 °C, where they differ by up to 4.60 eV, or 27% of its mean size."}, "AlH(CH3)2": {"reaction": "2 RuAl(s) + AlH(CH3)2(g) → Ru2Al3(s) + 1/4 C(s) + 7/4 CH4(g)", "electronic energy, and free energy at 200, 300 and 400 °C with each gas at 1 bar, in eV": {"rev-vdW-DF2": [-2.38, -2.33, -2.35, -2.35], "r²SCAN+rVV10": [-2.65, -2.59, -2.61, -2.62], "optB88-vdW": [-2.22, -2.17, -2.18, -2.19], "RPBE": [-2.33, -2.28, -2.3, -2.3]}, "agreement": "The functionals agree on the sign at 300 °C, where they differ by up to 0.43 eV, or 18% of its mean size."}}, "decomposition_in_the_gas": {"method": "Single points in Gaussian bases in our DFT code, on PBE0-D3(BJ) structures, for the single steps that a search with the learned potential OrbMol-v2 found likeliest. Saddles have transition-state theory's rates, and bonds that break without one a ceiling, from rejoining at every collision. The rates are for 10 Pa of the vapour in 100 Pa of N2, and are forward ones alone, so less is lost where the products rejoin. Surfaces, chains and routes of several steps aren't counted, and can be far faster. Against 5 measured rates of silanes' and aluminium alkyls' eliminations at high pressure, the rates were off by a mean factor of 18.1 in ωB97M-V, 19.8 in PBE0-D3(BJ) and 86.0 in r²SCAN-D4. As free-energy barriers, in ωB97M-V, 8 differences between them of over 0.2 eV (0.68 on average) were 29% off, and 100% had the right sign. So ωB97M-V missed our pass mark (tenfold, with differences under 50% off and 85% right in sign). No transition metal's rate was checked, nor the slowing at low pressure. These rates aren't in the simulation.", "Ru(Me-amd)2(CO)2": {"fastest_at_400_°C": "Ru(Me-amd)2(CO)2 → Ru(Me-amd)2(CO) + CO", "log10 of a ceiling on the calculated channels' forward rate per second at 200, 300 and 400 °C": {"ωB97M-V": [0.5, 3.6, 5.7], "PBE0-D3(BJ)": [-1.7, 1.6, 4.0], "r²SCAN-D4": [-1.7, 2.1, 3.8], "ωB97M(2)": [-1.5, 2.0, 4.4], "CCSD(T)": [-0.5, 2.7, 5.0]}}, "AlH(CH3)2": {"fastest_at_400_°C": "AlH(CH3)2 → AlH(CH3) + CH3", "log10 of a ceiling on the calculated channels' forward rate per second at 200, 300 and 400 °C": {"ωB97M-V": [-20.9, -14.0, -9.5], "PBE0-D3(BJ)": [-19.9, -12.5, -7.8], "r²SCAN-D4": [-18.8, -11.5, -6.9], "ωB97M(2)": [-21.1, -13.9, -9.3], "CCSD(T)": [-20.2, -13.2, -8.7]}, "notes_on_the_results": {"doubts": ["The splitting of Al2H2(CH3)4 or Al3H3(CH3)6 isn't counted as decomposition. In ωB97M-V, under 0.1% of the formula units in 10 Pa are single AlH(CH3)2 at 100 °C, and 99.9% at 400 °C. The total lacks their reactions with each other, and the oligomers' own channels."]}}}}, "simulated_growth": {"about": "Simulated every 25 °C. Growth is the metal's atoms a nm² in the last cycle, and counts from 0.15. It's unlimited, as in chemical vapour deposition, if it's over 30 or if a dose of the precursor by itself still deposits over a quarter as much after 200 to 1,900 s of it, on the shared steps, which lack any traps or routes that this cycle's add. That deposit may then still be changing, by tenfold or more. What one reactant deposits otherwise is named at about that share, and etching is a net loss of the metal. Such rates assume an endless supply of gas. Self-limited growth needn't be saturated, since the cycle may clear the residues that stop a reactant by itself. A window is where growth is self-limited, the metal's share of the deposit is within 9 at.% of the film's, the precursor doesn't go on depositing with its residues, and no foreign solid is named. One is named only if it's favoured at the end of every dose (in unlimited growth, of the precursor's), among the elements and the incomplete set of compounds, nearly all binary, that were calculated. The face also has to hold over one atom a nm² of each of its foreign elements, even if only in whole ligands, so a solid may be favoured within a window too. Of several, the one that gains most for each of its atoms is named, though another may be more stable. All four functionals put every checked deposition from a halide, a carbonyl or RuO4 too far uphill, by about half of its enthalpy's mean size, so a lack of growth, or etching, may be false even where they agree.", "doubt": "As the precursor lands, a ligand already lets go of much of its hold on the metal, so its binding includes that, and its first barriers aren't those of the whole molecule. Whether a search finds such a form is partly chance, and can make similar precursors' binding differ by over 2 eV. The precursor's carbon has no sink in the model's main runs, so any that stays shuts the face, and limits the growth by assumption. A lack of deposition by the precursor alone, or a window's upper end, is therefore no sign that it's stable. In the other limit, if its carbon can also become graphite with no barrier, which may be too easy, the precursor alone first goes on depositing at 200 °C in rev-vdW-DF2. Only bare C atoms and chains become graphite, so any other fragments can jam the face, and delay that by over 100 K.", "rev-vdW-DF2": {"outcomes": {"50 to 75 °C": "no growth of RuAl, with solid C favoured", "100 °C": "no growth of RuAl, with solid C favoured; the co-reactant by itself, from the clean face, goes on depositing its own metal", "125 to 650 °C": "the cycles deposit an excess of the co-reactant's metal, with solid C favoured; the co-reactant by itself, from the clean face, goes on depositing its own metal"}, "°C": [100, 150, 200, 250, 300, 350, 400], "Ru in a cycle": [0, 0, 0, 0, 0, 0, 0], "Al in a cycle": [0.28, 8.6, 160, 1600, 9300, 39000, 130000], "Ru from the precursor alone, with no sink for its carbon": [0.011, 0.0084, 0, 0.013, 0, 0, 0], "Ru from the precursor alone, if its residues can form solids, and its carbon graphite, with no barrier": [0.011, 0.014, 0.51, 4.6, 1.8, 3.6, 20], "atoms from AlH(CH3)2 alone, in one dose after a long exposure of the clean face": [0.39, 11, 170, 1600, 9300, 39000, 130000], "C left in broken ligands by its first dose": [4.8, 5.4, 5.2, 6.3, 7.1, 9.6, 10], "at_100_°C_where_the_cycles_give_no_growth": {"left_on_each_nm2": {"Al*": 14, "H*": 7.9, "AlH2(CH3)*": 6.9, "C2H2*": 2.3}, "most_limiting_step": "The face is still slowly filling with C, of which the doses remove less than they bring."}}, "r²SCAN+rVV10": {"outcomes": {"50 to 125 °C": "no growth of RuAl, with solid C favoured", "150 °C": "no growth of RuAl, with solid C favoured; the co-reactant by itself, from the clean face, goes on depositing its own metal", "175 to 650 °C": "the cycles deposit an excess of the co-reactant's metal, with solid C favoured; the co-reactant by itself, from the clean face, goes on depositing its own metal"}, "°C": [100, 150, 200, 250, 300, 350, 400], "Ru in a cycle": [0, 0, 0, 0, 0, 0, 0], "Al in a cycle": [0, 0.54, 13, 190, 1600, 9200, 39000], "Ru from the precursor alone, with no sink for its carbon": [0.0073, 0, 0.019, 0, 0, 0, 0], "Ru from the precursor alone, if its residues can form solids, and its carbon graphite, with no barrier": [0.0073, 0, 0.1, 1.1, 9.0, 40, 20], "atoms from AlH(CH3)2 alone, in one dose after a long exposure of the clean face": [0, 0.48, 15, 190, 1600, 9200, 39000], "still_changing_in_the_last_cycle": "125 °C", "C left in broken ligands by its first dose": [4.7, 5.9, 9.8, 8.8, 12, 12, 12], "at_150_°C_where_the_cycles_give_no_growth": {"left_on_each_nm2": {"Al*": 14, "AlH2(CH3)*": 9.6, "H*": 7.9, "C2H2*": 3.9}, "most_limiting_step": "The face is still slowly filling with C, of which the doses remove less than they bring."}}, "optB88-vdW": {"outcomes": {"50 to 75 °C": "no growth of RuAl, with solid C favoured", "100 °C": "no growth of RuAl, with solid C favoured; the co-reactant by itself, from the clean face, goes on depositing its own metal", "125 to 650 °C": "the cycles deposit an excess of the co-reactant's metal, with solid C favoured; the co-reactant by itself, from the clean face, goes on depositing its own metal"}, "°C": [100, 150, 200, 250, 300, 350, 400], "Ru in a cycle": [0, 0, 0, 0, 0, 0, 0], "Al in a cycle": [0.2, 5.0, 88, 820, 4800, 19000, 58000], "Ru from the precursor alone, with no sink for its carbon": [0, 0.012, 0, 0.016, 0, 0, 0], "Ru from the precursor alone, if its residues can form solids, and its carbon graphite, with no barrier": [0, 0.026, 0.53, 0.26, 1.4, 6.6, 48], "atoms from AlH(CH3)2 alone, in one dose after a long exposure of the clean face": [0.19, 5.8, 89, 820, 4800, 19000, 58000], "C left in broken ligands by its first dose": [5.7, 9.3, 5.8, 5.2, 5.7, 10, 11], "at_100_°C_where_the_cycles_give_no_growth": {"left_on_each_nm2": {"Al*": 14, "C2H2*": 5.2, "AlH2(CH3)*": 3.6, "AlH(CH3)*": 3.2}, "most_limiting_step": "Ru(CH3NC(CH3)NCH2)(Me-amd)* → Ru(Me-amd)* + CH3NC(CH3)NCH2*, in the dose and purge of AlH(CH3)2. Its barrier on the bare face is 1.66 eV. Made ten times faster both ways, it raises the growth a few cycles later from 1.2e-08 to 1.2e-07, the most of 27 tried that pile up no residue. Over the last 20 of 200 more cycles the mean growth is 1.2e-07 with that haste, and 1.2e-08 without."}}, "RPBE": {"outcomes": {"50 to 125 °C": "no growth of RuAl, with solid C favoured", "150 °C": "no growth of RuAl, with solid C favoured; the co-reactant by itself, from the clean face, goes on depositing its own metal", "175 to 650 °C": "the cycles deposit an excess of the co-reactant's metal, with solid C favoured; the co-reactant by itself, from the clean face, goes on depositing its own metal"}, "°C": [100, 150, 200, 250, 300, 350, 400], "Ru in a cycle": [0, 0, 0, 0, 0, 0, 0], "Al in a cycle": [0, 0.35, 10, 140, 390, 860, 2100], "Ru from the precursor alone, with no sink for its carbon": [0, 0, 0, 0, 0, 0, 0], "Ru from the precursor alone, if its residues can form solids, and its carbon graphite, with no barrier": [0, 0, 0, 0.0075, 0, 0, 0], "atoms from AlH(CH3)2 alone, in one dose after a long exposure of the clean face": [0, 0.35, 10, 140, 390, 860, 2100], "still_changing_in_the_last_cycle": "125 °C", "C left in broken ligands by its first dose": [1.3, 0.54, 0.17, 0.061, 0.023, 0.0087, 0], "at_150_°C_where_the_cycles_give_no_growth": {"left_on_each_nm2": {"Al*": 14, "Al(CH3)*": 7.6, "C*": 3.5, "AlH(CH3)*": 0.32}, "most_limiting_step": "Ru(CH3NC(CH3)NCH2)(Me-amd)* → Ru(Me-amd)* + CH3NC(CH3)NCH2*, in the dose and purge of AlH(CH3)2. Its barrier on the bare face is 1.61 eV. Made ten times faster both ways, it raises the growth a few cycles later from 2.6e-05 to 0.00014, the most of 31 tried that pile up no residue. Over the last 20 of 200 more cycles the mean growth is 0.00018 with that haste, and 2.5e-05 without."}}, "rev-vdW-DF2, if every adsorbate crowds every other": {"50 to 275 °C": "no growth of RuAl, with solid C favoured", "300 °C": "no growth of RuAl, with solid C favoured; the co-reactant by itself, from the clean face, goes on depositing its own metal", "325 to 375 °C": "the cycles deposit an excess of the co-reactant's metal, with solid C favoured; the co-reactant by itself, from the clean face, goes on depositing its own metal", "400 to 650 °C": "the cycles deposit an excess of the co-reactant's metal; the co-reactant by itself, from the clean face, goes on depositing its own metal"}}, "one_simulated_cycle": {"about": "Cycle 3 of rev-vdW-DF2's simulation at 400 °C, on each nm². Only the largest amounts are given.", "doses": [{"dose": "Ru(Me-amd)2(CO)2", "gases_given_off_less_taken_up": {"H2(g)": 0.11, "C2H2(g)": 0.0071}, "left_after_its_purge": {"Al*": 14, "Al(CH3)*": 7.5, "C2*": 6.7, "AlH*": 0.27, "C*": 0.12}, "change_in_solids": {"Al(s)": 0.028}}, {"dose": "AlH(CH3)2", "gases_given_off_less_taken_up": {"H2(g)": 310000, "AlH(CH3)2(g)": -130000, "C2H2(g)": 120000, "C2H4(g)": 3700, "CH4(g)": 1400, "CH3(g)": 19}, "left_after_its_purge": {"Al*": 14, "Al(CH3)*": 7.6, "C2*": 6.7, "AlH*": 0.19, "C*": 0.15}, "change_in_solids": {"Al(s)": 130000}}]}, "simulated_window_up_to_400_°C": {"rev-vdW-DF2": "none", "r²SCAN+rVV10": "none", "optB88-vdW": "none", "RPBE": "none", "agreement": "No functional has one.", "rev-vdW-DF2, if every adsorbate crowds every other": "none"}}